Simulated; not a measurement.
{"formula": "BiAuSnTe3", "space_group": "P2_1/m", "property": "Bader charges", "method": {"name": "r²SCAN+rVV10, with Bader's analysis of the density", "program": "our DFT code", "known_error": "In our tests on over 100 crystals, our DFT code's and VASP's mean charges of an element differed by 0.01 e in the median, and by about 0.3 e at most, in perchlorates, where our DFT code's match a calculation with all the electrons."}, "notes": ["Sites are numbered by element in the order of the structure's list, and are given only where an element's atoms differ by 0.05 e or more.", "A Bader charge is not an oxidation state: in a salt it's usually smaller, and in an alloy it also counts how the atoms share the space.", "Our own script averages the atoms' charges, and gives any maximum of the density on a bond between two like atoms of a non-metal or metalloid to those atoms.", "The values leave out spin–orbit coupling.", "The remaining notes are on the crystal's structure and ground state.", "The ground state's two gaps alone don't show whether spin–orbit coupling has inverted the bands.", "Without spin–orbit coupling, the gap in r²SCAN+rVV10 of a compound of Pb, Bi or Po can be far wider than the real one, as it is in PbTe and Bi₂Te₃.", "With spin–orbit coupling a gap in r²SCAN+rVV10 is usually too narrow, unless the bands are inverted, so it needn't be nearer the real one than the gap without."], "caution": "The crystal's structure or ground state is in some doubt; see the notes after the results.", "values": {"mean_charges_e": {"Bi": 0.79, "Au": -0.29, "Sn": 0.75, "Te": -0.42}, "charges_of_unlike_sites_e": {"Te1": -0.55, "Te2": -0.28, "Te3": -0.42}, "mean_basin_volumes_Å3": {"Bi": 26.0, "Au": 22.2, "Sn": 25.7, "Te": 36.9}}, "structure": {"cell": {"a": 8.529, "b": 4.341, "c": 10.148, "beta": 100.59}, "sites": [["Bi", "2e", 0.1686, 0.25, 0.1405], ["Au", "2e", 0.5712, 0.25, 0.5833], ["Sn", "2e", 0.6773, 0.25, 0.3076], ["Te", "2e", 0.0889, 0.25, 0.8383], ["Te", "2e", 0.2207, 0.25, 0.4687], ["Te", "2e", 0.5674, 0.25, 0.8553]], "relaxed_in": "r²SCAN+rVV10", "starting_structure": "a calculated one from the Alexandria database"}, "ground_state": {"method": "r²SCAN+rVV10", "program": "our DFT code", "energy_above_hull_meV_per_atom": 89, "magnetic_order": "none"}, "notes_on_the_results": {"notes": ["The remaining notes are on the crystal's structure and ground state.", "Started from a learned potential's guess instead, DFT relaxes the crystal into another form, with space group P2_1/m and 31.38 Å³ per atom, which is 18 meV per atom lower, and which the energy above the hull doesn't count."]}, "run_times": {"this_property": ["Our DFT code, r²SCAN+rVV10 single point with Bader charges (12 atoms, 100 k-points): 17 s on 16 vCPUs (AMD EPYC)."]}}